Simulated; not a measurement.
{"material": "Cu(111) on NaCl(001) (rock salt structure)", "family": "metal films on oxides and halides", "design": {"metal": "Cu(111)", "substrate": "NaCl(001)"}, "interface": "Cu(111) on NaCl(001) (rock salt structure)", "metal_structure": "fcc", "model": "A clean film on a clean face, at 0 K. It is strained to a common cell with at least six of its atoms to a layer, and never to a smaller one or a multiple of that, even where the two lattices match, so it usually meets the face at many different sites. The work of adhesion is the work to part them, or twice the metal's surface energy if that is less. The contact angle follows from it by the Young–Dupré equation.", "method": "r²SCAN+rVV10 with PAW at 450 eV, in the DFT code. The learned potential PET-MAD searched for the face's reconstruction and the film's placing, and DFT relaxed the lowest that it found, with the ceramic's lower half held and the film's outer layers rigid. There is no dipole correction. Each material's crystal and surface energy, and an insulator's band edges, were calculated once beforehand, and aren't among this design's timed runs.", "check_against_measurements": {"summary": "The work of adhesion was compared with published wetting, mostly read at second hand (Harding 1970, Ogino 1973, Li 1992, Gladkikh 2015, and others). Nearly all is of liquid drops, whose works were divided by 0.78, the median ratio of the liquids' measured tensions to the calculated surface energies. On 46 pairs, changes were 0.73 J/m² off, against 0.84 for predicting none, but changes of substrate alone were no better than predicting none, and Fe, Co and Ni on silica came out about 1 J/m² too low. So the least change is supported only for a change of metal. A single contact angle, fitted to all pairs, does better, at 0.60. Pairs that reacted in the laboratory were left out, though some are allowed here, such as Ti on MgO. The angle was not scored, and the height and the barrier are unchecked. Three pairs that were found later, on Y₂O₃ and BaTiO₃, were missed by 0.4 to 0.6 J/m², and leave those figures nearly as they are. Only 16 of the listed crystals were compared, so the rest are unchecked, as are films of Sb, Bi and compounds.", "properties": {"work of adhesion": {"bar": "missed, with an error in a change of 0.73 J/m² where at most 0.45 was allowed, and 73% of signs right where 80% were needed", "least_change_taken_as_resolved": "0.8 J/m²"}}, "failed": {"a work of adhesion's change between two substrates": "an error in a change of 0.68 J/m², against a bar of 0.45 and 0.60 for predicting no change"}}, "work_of_adhesion_J_per_m2": 0.41, "work_to_part_J_per_m2": 0.41, "work_to_part_before_sides_relax_J_per_m2": 0.42, "work_to_part_by_PET_MAD_J_per_m2": 0.18, "given_back_as_sides_relax_J_per_m2": {"film": 0.01, "ceramic": 0.0}, "contact_angle_degrees": 141, "metal_surface_energy_J_per_m2": 1.85, "ceramic_surface_energy_mean_of_both_faces_J_per_m2": 0.27, "first_layer_above_highest_ceramic_atom_angstrom": 2.9, "first_layer_to_nearest_ceramic_atom": {"Cu–Na": {"least_angstrom": 3.08, "mean_angstrom": 3.39, "film_atoms": 17, "film_atoms_near_the_least": 10, "near_means_within_angstrom": 0.35}, "Cu–Cl": {"least_angstrom": 2.78, "mean_angstrom": 3.36, "film_atoms": 17, "film_atoms_near_the_least": 3, "near_means_within_angstrom": 0.35}}, "in_the_top_angstrom_of_a_cell_of_the_bare_face": "1 Cl and 1 Na", "area_angstrom2": 93.0, "film_principal_strains": [0.0291, -0.032], "angle_as_laid_between_film_shortest_in_plane_bond_and_face_shortest_repeat_degrees": 10.3, "k_mesh": [3, 3, 1], "electron_barrier_with_HSE06_edges_eV": 3.02, "ceramic_HSE06_gap_on_its_mesh_eV": 6.65, "barrier_range_over_the_middle_atoms_eV": 0.09, "barrier_definition": "The bulk's HSE06 conduction edge, lined up on the electrostatic potential at the slab's middle atoms, less the slab's r²SCAN+rVV10 Fermi level. The range is the span of those atoms' line-ups. That span is between single sites of a thin, relaxed slab, and isn't the mean's error. In 173 test designs the innermost atoms alone moved the mean by at most about 0.25 eV.", "bulk_HSE06_and_r2SCAN_edges_seconds_on_16_CPUs": 3, "structure_relaxed_by_PET_MAD": {"cell_angstrom": [[3.937, 7.873, 0.0], [-7.873, 7.873, 0.0], [0.0, 0.0, 25.762]], "elements": ["Na", "Na", "Na", "Na", "Na", "Na", "Cl", "Cl", "Cl", "Cl", "Cl", "Cl", "Na", "Na", "Na", "Na", "Na", "Na", "Cl", "Cl", "Cl", "Cl", "Cl", "Cl", "Na", "Na", "Na", "Na", "Na", "Na", "Cl", "Cl", "Cl", "Cl", "Cl", "Cl", "Cu", "Cu", "Cu", "Cu", "Cu", "Cu", "Cu", "Cu", "Cu", "Cu", "Cu", "Cu", "Cu", "Cu", "Cu", "Cu", "Cu", "Cu", "Cu", "Cu", "Cu", "Cu", "Cu", "Cu", "Cu", "Cu", "Cu", "Cu", "Cu", "Cu", "Cu", "Cu", "Cu", "Cu", "Cu", "Cu", "Cu", "Cu", "Cu", "Cu", "Cu", "Cu", "Cu", "Cu", "Cu", "Cu", "Cu", "Cu", "Cu", "Cu", "Cu", "Cu", "Cu", "Cu", "Cu", "Cu", "Cu", "Cu", "Cu", "Cu", "Cu", "Cu", "Cu", "Cu", "Cu", "Cu", "Cu", "Cu"], "positions_angstrom": [[-1.966, 5.905, 5.595], [-1.966, 9.842, 5.595], [-5.903, 5.905, 5.595], [-5.903, 9.842, 5.595], [1.97, 5.905, 5.595], [-1.966, 1.969, 5.595], [-3.935, 3.937, 5.5], [-3.935, 7.873, 5.5], [-3.935, 11.81, 5.5], [-7.872, 7.873, 5.5], [0.001, 3.937, 5.5], [0.001, 7.873, 5.5], [-3.937, 3.937, 8.342], [-3.937, 7.873, 8.342], [-3.937, 11.81, 8.342], [0.0, 0.0, 8.342], [0.0, 3.937, 8.342], [0.0, 7.873, 8.342], [-1.968, 5.905, 8.342], [-1.968, 9.842, 8.342], [-5.905, 5.905, 8.342], [-5.905, 9.842, 8.342], [1.968, 5.905, 8.342], [-1.968, 1.968, 8.342], [-1.961, 5.925, 11.127], [-1.962, 9.841, 11.122], [-5.889, 5.902, 11.13], [-5.89, 9.825, 11.14], [1.946, 5.924, 11.142], [-1.984, 1.991, 11.14], [-3.938, 3.962, 11.167], [-3.936, 7.882, 11.152], [-3.963, 11.812, 11.243], [-7.866, 7.871, 11.258], [0.034, 3.934, 11.214], [0.003, 7.891, 11.124], [-7.288, 18.431, 14.122], [-8.219, 20.751, 14.074], [-1.264, 15.201, 14.102], [-2.881, 13.356, 14.158], [-3.817, 15.667, 13.94], [-4.754, 17.98, 14.154], [-5.681, 20.292, 14.133], [-6.59, 22.6, 14.14], [-7.52, 24.922, 14.105], [-2.191, 17.528, 14.18], [-3.131, 19.826, 14.0], [-4.052, 22.143, 14.121], [-8.919, 16.586, 14.11], [-9.833, 18.897, 14.146], [-0.562, 19.377, 13.973], [-5.448, 13.819, 14.176], [-6.371, 16.12, 14.114], [-7.522, 16.954, 16.161], [-8.449, 19.273, 16.167], [-9.363, 21.58, 16.154], [-3.144, 11.86, 16.15], [-4.051, 14.182, 16.166], [-4.955, 16.471, 16.127], [-5.906, 18.807, 16.174], [-6.835, 21.122, 16.159], [-7.762, 23.444, 16.168], [-2.446, 16.017, 16.13], [-3.361, 18.352, 16.173], [-4.262, 20.648, 16.141], [-5.205, 22.972, 16.168], [-10.069, 17.412, 16.157], [-0.796, 17.881, 16.156], [-1.731, 20.17, 16.104], [-6.605, 14.642, 16.178], [-7.757, 15.474, 18.206], [-8.684, 17.79, 18.206], [-9.61, 20.105, 18.206], [-3.358, 10.38, 18.206], [-4.284, 12.695, 18.206], [-5.21, 15.011, 18.206], [-6.136, 17.326, 18.206], [-7.062, 19.642, 18.206], [-7.989, 21.958, 18.206], [-2.663, 14.548, 18.206], [-3.589, 16.863, 18.206], [-4.515, 19.179, 18.206], [-5.442, 21.495, 18.206], [-6.368, 23.81, 18.206], [-1.042, 16.4, 18.206], [-1.968, 18.716, 18.206], [-2.894, 21.032, 18.206], [-7.294, 18.253, 20.262], [-8.22, 20.568, 20.262], [-1.273, 15.011, 20.262], [-2.894, 13.158, 20.262], [-3.821, 15.474, 20.262], [-4.747, 17.79, 20.262], [-5.673, 20.105, 20.262], [-6.599, 22.421, 20.262], [-7.526, 24.737, 20.262], [-2.2, 17.326, 20.262], [-3.126, 19.642, 20.262], [-4.052, 21.958, 20.262], [-8.915, 16.4, 20.262], [-9.841, 18.716, 20.262], [-0.579, 19.179, 20.262], [-5.442, 13.622, 20.262], [-6.368, 15.937, 20.262]]}, "structure_relaxed_by_DFT": {"cell_angstrom": [[3.937, 7.873, 0.0], [-7.873, 7.873, 0.0], [0.0, 0.0, 25.762]], "elements": ["Na", "Na", "Na", "Na", "Na", "Na", "Cl", "Cl", "Cl", "Cl", "Cl", "Cl", "Na", "Na", "Na", "Na", "Na", "Na", "Cl", "Cl", "Cl", "Cl", "Cl", "Cl", "Na", "Na", "Na", "Na", "Na", "Na", "Cl", "Cl", "Cl", "Cl", "Cl", "Cl", "Cu", "Cu", "Cu", "Cu", "Cu", "Cu", "Cu", "Cu", "Cu", "Cu", "Cu", "Cu", "Cu", "Cu", "Cu", "Cu", "Cu", "Cu", "Cu", "Cu", "Cu", "Cu", "Cu", "Cu", "Cu", "Cu", "Cu", "Cu", "Cu", "Cu", "Cu", "Cu", "Cu", "Cu", "Cu", "Cu", "Cu", "Cu", "Cu", "Cu", "Cu", "Cu", "Cu", "Cu", "Cu", "Cu", "Cu", "Cu", "Cu", "Cu", "Cu", "Cu", "Cu", "Cu", "Cu", "Cu", "Cu", "Cu", "Cu", "Cu", "Cu", "Cu", "Cu", "Cu", "Cu", "Cu", "Cu", "Cu"], "positions_angstrom": [[-1.966, 5.905, 5.595], [-1.966, 9.842, 5.595], [-5.903, 5.905, 5.595], [-5.903, 9.842, 5.595], [1.97, 5.905, 5.595], [-1.966, 1.969, 5.595], [-3.935, 3.937, 5.5], [-3.935, 7.873, 5.5], [-3.935, 11.81, 5.5], [-7.872, 7.873, 5.5], [0.001, 3.937, 5.5], [0.001, 7.873, 5.5], [-3.937, 3.937, 8.342], [-3.937, 7.873, 8.342], [-3.937, 11.81, 8.342], [0.0, 0.0, 8.342], [0.0, 3.937, 8.342], [0.0, 7.873, 8.342], [-1.968, 5.905, 8.342], [-1.968, 9.842, 8.342], [-5.905, 5.905, 8.342], [-5.905, 9.842, 8.342], [1.968, 5.905, 8.342], [-1.968, 1.968, 8.342], [-1.965, 5.901, 11.114], [-1.968, 9.837, 11.113], [-5.892, 5.893, 11.115], [-5.895, 9.845, 11.107], [1.952, 5.896, 11.114], [-1.976, 1.973, 11.116], [-3.938, 3.936, 11.124], [-3.94, 7.876, 11.133], [-3.946, 11.811, 11.15], [-7.867, 7.863, 11.213], [0.006, 3.924, 11.125], [0.003, 7.87, 11.124], [-7.291, 18.396, 14.113], [-8.224, 20.711, 14.089], [-1.274, 15.151, 14.107], [-2.89, 13.301, 14.142], [-3.824, 15.616, 13.992], [-4.757, 17.938, 14.139], [-5.679, 20.252, 14.127], [-6.596, 22.559, 14.134], [-7.525, 24.876, 14.098], [-2.203, 17.472, 14.168], [-3.128, 19.781, 14.068], [-4.054, 22.103, 14.113], [-8.922, 16.547, 14.109], [-9.842, 18.854, 14.138], [-0.581, 19.322, 14.057], [-5.453, 13.768, 14.17], [-6.375, 16.081, 14.11], [-7.525, 16.944, 16.151], [-8.449, 19.261, 16.152], [-9.369, 21.572, 16.148], [-3.134, 11.852, 16.153], [-4.048, 14.178, 16.145], [-4.963, 16.469, 16.133], [-5.907, 18.798, 16.157], [-6.836, 21.11, 16.152], [-7.761, 23.431, 16.154], [-2.441, 16.012, 16.14], [-3.363, 18.345, 16.155], [-4.276, 20.646, 16.147], [-5.207, 22.965, 16.154], [-10.073, 17.402, 16.149], [-0.799, 17.875, 16.142], [-1.733, 20.177, 16.148], [-6.607, 14.637, 16.161], [-7.754, 15.501, 18.194], [-8.68, 17.817, 18.194], [-9.606, 20.132, 18.194], [-3.354, 10.407, 18.194], [-4.28, 12.722, 18.194], [-5.207, 15.038, 18.194], [-6.133, 17.354, 18.194], [-7.059, 19.669, 18.194], [-7.985, 21.985, 18.194], [-2.659, 14.575, 18.194], [-3.586, 16.89, 18.194], [-4.512, 19.206, 18.194], [-5.438, 21.522, 18.194], [-6.364, 23.837, 18.194], [-1.038, 16.427, 18.194], [-1.965, 18.743, 18.194], [-2.891, 21.059, 18.194], [-7.291, 18.28, 20.25], [-8.217, 20.596, 20.25], [-1.27, 15.038, 20.25], [-2.891, 13.185, 20.25], [-3.817, 15.501, 20.25], [-4.744, 17.817, 20.25], [-5.67, 20.132, 20.25], [-6.596, 22.448, 20.25], [-7.522, 24.764, 20.25], [-2.196, 17.354, 20.25], [-3.122, 19.669, 20.25], [-4.049, 21.985, 20.25], [-8.912, 16.427, 20.25], [-9.838, 18.743, 20.25], [-0.575, 19.206, 20.25], [-5.438, 13.649, 20.25], [-6.364, 15.964, 20.25]]}, "run_times": ["search of a film's placings with PET-MAD (104 atoms): 48 s on 16 vCPUs (AMD EPYC).", "r²SCAN+rVV10 relaxation of a slab, 5 runs (36 to 104 atoms): 37 to 282 s each on 16 vCPUs (AMD EPYC, Intel Xeon).", "r²SCAN+rVV10 levels of a slab (104 atoms): 119 s on 16 vCPUs (AMD EPYC)."]}